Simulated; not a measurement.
{"formula": "RbTl2AsBr6", "space_group": "R-3", "property": "band gap", "method": {"name": "HSE06, without phonons or spin–orbit coupling, but for the values that name the coupling", "program": "dft", "known_error": "In our tests on 150 semiconductors to which it gave 1 to 4 eV, HSE06 missed the measured gap by 0.3 eV on average, and was up to about 1 eV too narrow in ionic ones."}, "notes": ["The change that spin–orbit coupling makes to the gap is from HSE06 made self-consistent with it.", "In our tests on five halides of Tl or Pb, HSE06's gap with the coupling was 0.4 to 1.0 eV narrower than the measured one.", "Coordinates of k are in the reciprocal axes of the conventional cell."], "structure": {"cell": {"a": 8.417, "c": 17.457}, "sites": [["Rb", "3a", 0, 0, 0], ["Tl", "6c", 0, 0, 0.2692], ["As", "3b", 0, 0, 0.5], ["Br", "18f", 0.03, 0.2712, 0.5874]], "relaxed_in": "r²SCAN+rVV10", "starting_structure": "a calculated one from the Alexandria database"}, "values": {"band_gap_eV": 3.63, "gap_type": "indirect", "valence_top_at": "zone-boundary point k = (0, 0, 1.5)", "conduction_bottom_at": "zone-boundary point k = (0.5, 0, 0.5)", "least_direct_gap_eV": 3.88, "least_direct_gap_at": "zone-boundary point k = (0.5, 0, 0.5)", "band_gap_with_spin_orbit_eV": 3.51, "least_direct_gap_with_spin_orbit_eV": 3.75}, "ground_state": {"method": "r²SCAN+rVV10", "program": "dft", "energy_above_hull_meV_per_atom": 69, "band_gap_eV": 3.15, "band_gap_with_spin_orbit_eV": 3.03, "magnetic_order": "none"}, "notes_on_the_results": {"notes": ["The remaining notes are on the crystal's structure and ground state.", "The crystal's relaxation began in space group R3 with 10 atoms in the primitive cell, and ended within 0.03 Å of the higher symmetry of space group R-3."]}, "run_times": {"this_property": ["HSE06 single point with band energies, 2 runs (10 atoms): 34 s (16 k-points, bands at 2 k-points) and 37 s (3×3×3 k-mesh, bands at 4 k-points) on 16 vCPUs (Intel Xeon).", "HSE06+SOC single point with band energies (10 atoms, 16 k-points, bands at 2 k-points): 3.7 min on 16 vCPUs (Intel Xeon).", "Together these used 78 vCPU-minutes."]}}